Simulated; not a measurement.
{"formula": "Ba12Ag6Zn", "space_group": "Im-3", "property": "orbital make-up of the electronic states", "method": {"name": "r²SCAN, with Löwdin's projections of the states", "program": "our DFT code", "known_error": "In our tests on 61 crystals, our DFT code and VASP agreed within 0.05 eV on a centre and 1 point on a share nine times in ten, but another choice of orbitals often changes a share by 10 to 60% of itself, and typically moves a centre by 0.1 eV, or by 0.3 for an early metal's d and 0.7 for a metal's p."}, "notes": ["Our DFT code projects the states on free atoms' orbitals, made orthogonal by Löwdin's method, and our own script averages over energy, so counts and shares are approximate.", "The remaining notes are on the crystal's structure and ground state.", "r²SCAN can give a metal moments that are too large, or that the real one lacks, and can choose the wrong order."], "structure": {"cell": {"a": 11.812}, "sites": [["Ba", "24g", 0, 0.181, 0.3019], ["Ag", "12e", 0.1206, 0, 0.5], ["Zn", "2a", 0, 0, 0]], "relaxed_in": "r²SCAN", "starting_structure": "a calculated one from the Alexandria database"}, "values": {"filled_shells": null, "shares_at_the_fermi_level_percent": null}, "ground_state": {"method": "r²SCAN", "program": "our DFT code", "energy_above_hull_meV_per_atom": 41, "magnetic_order": "ferromagnetic"}, "notes_on_the_results": {"notes": ["A run for this analysis departs from the ground state's: a moment differs by 0.65 μB. So one of the two isn't converged, or they are in different states. For that reason its figures, which follow, don't count as the crystal's values. Filled states per atom, of the shells that this analysis covers, with their centre, and in brackets their mean energies around the 10% and the 90% mark: Ba 5p, 6.0 electrons at −14.58 eV (−14.79 to −14.43); Ag 4d, 9.9 electrons at −5.05 eV (−5.50 to −4.68); Zn 3d, 10.0 electrons at −6.98 eV (−7.02 to −6.94). Energies are from the Fermi level, and states are counted down to −12 eV, or −17 for Ba 5p and Zn 3d. A shell may have gaps between its marks, and a little weight in a distant band can pull either one far out.", "A run for this analysis departs from the ground state's: a moment differs by 0.65 μB. So one of the two isn't converged, or they are in different states. For that reason its figures, which follow, don't count as the crystal's values. States at the Fermi level, per eV and per atom of each element: Ba 5d 1.150, Ag 4d 0.024 and Zn 3d 0.002. So the states there are 79% Ba 5d, 1% Ag 4d and 20% in other orbitals. The d shell of Ba is wide enough to take in part of its neighbours' states, so its share can be too high. All the states, of both spins, per eV and atom: 0.921 at the Fermi level. Below it they average 0.950 over 0.3 eV and 0.631 over 1.5 eV, and above it 1.136 and 1.282. Within 1.5 eV of the Fermi level, and averaged over about 0.1 eV, that density is highest (1.65) at +0.90 eV. Unaveraged, it is under 0.002, as in a gap or a very light band, from about −1.88 to −1.48 eV."]}, "run_times": {"this_property": ["Our DFT code, r²SCAN single point with density of states, 4 runs (19 atoms, 8×8×8 k-mesh for the density of states, spin-polarised): from 3.2 min (5×5×5 k-mesh) to 12 min (7×7×7 k-mesh) on 16 vCPUs (Intel Xeon), summing to 25 min.", "Of these, the runs added for the analysis of the shells (methods run: r²SCAN) used 2.6 vCPU-hours.", "Of these, the runs added for the analysis of the Fermi level (methods run: r²SCAN) used 4.1 vCPU-hours.", "A calculation may also rest on runs that weren't added for it."]}}